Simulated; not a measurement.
{"formula": "YScAu6", "space_group": "Pmm2", "property": "surface energy and work function", "of": {"face": "(0 1 0)", "termination": "half a plane of ScAu, with 2 Au at 1.46 Å beneath it as cut"}, "method": {"name": "r²SCAN on a slab", "program": "dft", "known_error": "In our r²SCAN tests, work functions were 0.2 eV too low on average and up to 0.7 (37 faces of 16 crystals), and five elements' mean surface energies within 21% of measurement; compounds' are untested."}, "notes": ["The surface stress is rough: in our test on one face of a metal, it went from 0.8 to 1.9 N/m with the mesh and the thickness.", "The cut leaves half of one plane on each side, and a face that ends in a whole plane can have very different values.", "The cut breaks 24.1 Au–Au (2.88 to 3.01 Å), 20.1 Sc–Au (2.89 to 3.04 Å) and 4.0 Y–Au (3.04 Å) bonds per nm², for the two new faces together.", "The slab is bare and stoichiometric. A learned potential (PET-OMat) chose its cut and starting positions, from which r²SCAN relaxed it. A reconstruction may have been missed, and no other thickness was tried.", "The values leave out spin–orbit coupling."], "structure": {"cell": {"a": 4.92, "b": 6.085, "c": 5.051}, "sites": [["Y", "1a", 0, 0, 0], ["Sc", "1d", 0.5, 0.5, 0.3133], ["Au", "1b", 0, 0.5, 0.0024], ["Au", "1c", 0.5, 0, 0.3328], ["Au", "2g", 0, 0.2637, 0.4958], ["Au", "2h", 0.5, 0.2559, 0.8218]], "relaxed_in": "r²SCAN", "starting_structure": "a calculated one from the Open Quantum Materials Database", "slab": {"atoms": 48, "thickness_A": 18.3, "surface_cell": {"a": 4.92, "b": 10.1, "gamma": 90.0}}}, "values": {"surface_energy_J_per_m2": 1.15, "work_function_eV": 3.99, "tensile_surface_stress_averaged_over_directions_N_per_m": 1.3, "outer_atoms_move_out_from_slab_middle_A": {"Sc": -0.46, "Au": -0.11}}, "ground_state": {"method": "r²SCAN", "program": "dft", "energy_above_hull_meV_per_atom": 13, "magnetic_order": "none"}, "notes_on_the_results": {"notes": ["Another cut of this face gives 1.2 J/m², as the mean of its two sides.", "Another cut of this face gives 1.14 J/m², as the mean of its two sides."]}, "run_times": {"this_property": ["The learned potential PET-OMat, first guess at the structure, which DFT may not use (8 atoms): 12 s on 4 vCPUs (AMD EPYC).", "The learned potential PET-OMat, screening and relaxations of candidate slabs, 3 runs (at most 112 atoms): from 30 s (1 face) to 2.5 min (13 faces) on 16 vCPUs, summing to 3.7 min.", "r²SCAN relaxation in a fixed cell, 5 runs (cell with vacuum): from 58 s (24 atoms, 48 k-points, 4 steps) to 4.4 min (48 atoms, 32 k-points, 6 steps) on 16 vCPUs (Intel Xeon), summing to 12 min.", "r²SCAN single point, 9 runs: from 13 s (8 atoms, 11×11×11 k-mesh) to 3.1 min (48 atoms, 66 k-points, cell with vacuum) on 16 vCPUs, summing to 9.3 min.", "Together these used 6.8 vCPU-hours.", "These runs were for 5 cuts of its faces together."]}}